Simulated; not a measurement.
{"formula": "Na2CuNiF7", "space_group": "Imma", "property": "refractive index and optical absorption", "method": {"name": "r²SCAN+U by independent particles, moved to HSE06's gap, without excitons, local fields, phonons or spin–orbit coupling", "program": "dft", "known_error": "We have no test on magnets, and in our tests on 54 other crystals with direct gaps over 1.2 eV, it missed the refractive index measured below the gap by 3% on average."}, "notes": ["The onsets share the error of HSE06's gap. In our tests on 44 magnetic insulators of 3d metals, HSE06 missed the measured gap, mostly an edge of absorption, by 0.7 eV on average, and was usually too wide.", "Coordinates of k are in the reciprocal axes of the conventional cell.", "The remaining notes are on the crystal's structure and ground state.", "r²SCAN+U can choose the wrong magnetic order, or give one to a crystal that really has none."], "caution": "Some of these results are doubtful; see the notes after them.", "structure": {"cell": {"a": 7.107, "b": 10.141, "c": 7.346}, "sites": [["Na", "4a", 0, 0, 0], ["Na", "4c", 0.25, 0.25, 0.25], ["Cu", "4b", 0, 0, 0.5], ["Ni", "4d", 0.25, 0.25, 0.75], ["F", "4e", 0, 0.25, 0.8606], ["F", "8h", 0, 0.0911, 0.2722], ["F", "16j", 0.1974, 0.1155, 0.5654]], "relaxed_in": "r²SCAN+U (U = 2.4 eV on Ni)", "starting_structure": "a guess, made by putting other elements into another crystal's structure, and relaxing or resizing it with learned potentials"}, "values": {"refractive_index_at_long_wavelengths": 1.79, "electronic_permittivity": 3.21, "refractive_index_at_589_nm": 2.68, "refractive_index_at_589_nm_by_polarisation": {"along a": 2.87, "along b": 2.96, "along c": 2.13}, "birefringence_at_long_wavelengths": 0.164, "birefringence_at_589_nm": 0.835, "abbe_number": null, "onset_of_direct_absorption_at_1_per_μm_eV": 1.99, "onset_above_band_gap_eV": 0.13, "onset_of_direct_absorption_at_10_per_μm_eV": 2.1, "direct_absorption_at_589_nm_per_μm": 11, "efficiency_of_an_ideal_solar_cell_0.5_μm_thick_by_direct_absorption_percent": 21.2}, "ground_state": {"method": "r²SCAN+U", "program": "dft", "energy_above_hull_meV_per_atom": 0, "magnetic_order": "ferrimagnetic"}, "notes_on_the_results": {"notes": ["Every transition is moved up by 1.05 eV, which makes the least direct gap 1.97 eV, as in HSE06. The band gap in HSE06 is 1.85 eV, and without phonons nothing is absorbed between the two.", "The transition across r²SCAN+U's least direct gap, at the zone-boundary point k = (0, 1, 0), is weak: its Kane energy 2|p|²/m is 0.27 eV, as a mean over polarisations (0.43 along a, 0.00 along b and 0.37 along c). That is summed over the 2 transitions within about 0.03 eV of the lowest. No transition at that point up to 3.0 eV higher has a mean Kane energy of 1 eV.", "The polarisations' onsets lie close together: their spread, from where one reaches 1 per μm to where all do, is 0.03 eV.", "Up to 9 eV, the mean ε₂, smoothed by 0.1 eV, has peaks of 4.2 at 2.3 eV, 0.99 at 3.7 eV, 1.5 at 4.8 eV and 0.47 at 7.4 eV.", "Light of 589 nm lies above the direct gap, so the index there is the real part of a complex one, which we haven't tested and which can change fast with the wavelength. The mean index doesn't rise from 656 nm to 486, where it is 2.21 and 1.59, so it has no Abbe number.", "Sunlight (AM1.5G) offers 18.2 mA/cm² above the band gap of 1.85 eV, of which a film 500 nm thick on a mirror, with no reflection at its front, absorbs 14.9 by direct transitions. With only the radiative loss of a perfect absorber with that gap, a film's efficiency would be 21.2%. That is as uncertain as the absorption near the edge.", "The shift exceeds the gap that it corrects, so the strength of the absorption near the edge is uncertain. Where that absorption is strong, the index is uncertain too, even at long wavelengths. In a magnet one shift for all transitions is crude, and those within an ion's own shell, which colour many such crystals, are missing.", "The remaining notes are on the crystal's structure and ground state.", "The crystal has moments on Cu, which has no U, and in our tests on such compounds the gap in r²SCAN+U was typically a third of HSE06's."]}, "run_times": {"this_property": ["HSE06 single point with band energies (22 atoms, 3×3×3 k-mesh, bands at 7 k-points, spin-polarised): 68 s on 16 vCPUs (Intel Xeon).", "r²SCAN+U single point with independent-particle optics (22 atoms, 144 k-points, 72-point k-mesh for the optics, 174 bands, k·p interpolation between the k-points, spin-polarised): 51 s on 16 vCPUs (Intel Xeon).", "r²SCAN+U single point with independent-particle optics (22 atoms, 144 k-points, 1 k-point for the optics, 38 empty bands, spin-polarised): 44 s on 16 vCPUs (Intel Xeon).", "Together these used 43 vCPU-minutes."]}}